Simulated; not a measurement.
{"formula": "AuZn4Ga", "space_group": "Imma", "property": "Bader charges", "method": {"name": "r²SCAN, with Bader's analysis of the density", "program": "our DFT code", "known_error": "In our tests on over 100 crystals, our DFT code's and VASP's mean charges of an element differed by 0.01 e in the median, and by about 0.3 e at most, in perchlorates, where our DFT code's match a calculation with all the electrons."}, "notes": ["Sites are numbered by element in the order of the structure's list, and are given only where an element's atoms differ by 0.05 e or more.", "A Bader charge is not an oxidation state: in a salt it's usually smaller, and in an alloy it also counts how the atoms share the space.", "Our own script averages the atoms' charges, and gives any maximum of the density on a bond between two like atoms of a non-metal or metalloid to those atoms.", "Electrons between the atoms, as in an electride, count as an atom's unless the density has a maximum there.", "The values leave out spin–orbit coupling."], "structure": {"cell": {"a": 4.829, "b": 15.647, "c": 4.907}, "sites": [["Au", "4e", 0, 0.25, 0.474], ["Zn", "8h", 0, 0.0821, 0.4861], ["Zn", "8h", 0, 0.1659, 0.9724], ["Ga", "4a", 0, 0, 0]], "relaxed_in": "r²SCAN", "starting_structure": "a calculated one from the Alexandria database"}, "values": {"mean_charges_e": {"Au": -0.8, "Zn": 0.23, "Ga": -0.14}, "charges_of_unlike_sites_e": {"Zn1": 0.13, "Zn2": 0.34}, "mean_basin_volumes_Å3": {"Au": 21.2, "Zn": 13.7, "Ga": 16.9}}, "ground_state": {"method": "r²SCAN", "program": "our DFT code", "energy_above_hull_meV_per_atom": 54, "magnetic_order": "none"}, "run_times": {"this_property": ["Our DFT code, r²SCAN single point with Bader charges (12 atoms, 480 k-points): 32 s on 4 vCPUs (AMD EPYC)."]}}